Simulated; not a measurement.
{"formula": "Tl2VHCl6", "space_group": "P2_1/c", "property": "magnetic ground state among collinear orders", "method": {"name": "r²SCAN+U+rVV10 (U = 1 eV on V)", "program": "dft", "known_error": "On oxides and halides with a U in our tests, it told rightly whether a magnet has a net moment or is an antiferromagnet in 158 of 184, missed measured ordered moments by 0.3 μB on average, and gave an order to 10 of 11 that really have none. Its competing phases and elements may have used any of our builds. Put on one zero, their energies agreed within 0.13 meV per atom in nine of ten, but about one magnetic run in fifty ended in another state."}, "notes": ["The moments are spins alone, and a site's is that within a sphere whose radius is about 0.4 of its atom's shortest bond.", "The values with spin–orbit coupling rest on a further run, with no atom moved and the spins started along c. All the others leave it out.", "In our tests on five chlorides and bromides, the gap in r²SCAN with a U was up to 1.5 eV too narrow."], "caution": "Some of these results are doubtful; see the notes after them.", "values": {"magnetic_order": "ferromagnetic", "kind_of_order_is_decided_in_this_method": false, "net_moment_μB_per_formula_unit": 2.0, "magnetisation_T": 0.091, "site_moments_μB": {"V": 1.76}, "with_spin_orbit": {"sizes_of_spin_moments_μB": {"V": 1.76}, "net_spin_moment_μB_per_formula_unit": 2.0}, "without_it_on_the_same_k_points": {"sizes_of_spin_moments_μB": {"V": 1.76}, "net_spin_moment_μB_per_formula_unit": 2.0}, "list_of_orders": [{"order": "parallel spins", "energy_meV_per_magnetic_atom": 0}, {"order": "spins opposed in none of the V–V pairs at 6.26 Å and half at 6.73 Å", "energy_meV_per_magnetic_atom": 0.2}, {"order": "spins opposed in all of the V–V pairs at 6.26 Å and all at 6.73 Å", "energy_meV_per_magnetic_atom": 0.2}, {"order": "spins opposed in all of the V–V pairs at 6.26 Å and none at 6.73 Å", "energy_meV_per_magnetic_atom": 0.3}]}, "structure": {"cell": {"a": 6.26, "b": 10.401, "c": 8.528, "beta": 112.72}, "sites": [["Tl", "4e", 0.4852, 0.2148, 0.6136], ["V", "2a", 0, 0, 0], ["H", "2b", 0.5, 0, 0], ["Cl", "4e", 0.11, 0.7192, 0.5338], ["Cl", "4e", 0.2675, 0.0382, 0.8549], ["Cl", "4e", 0.2864, 0.0502, 0.2693]], "relaxed_in": "r²SCAN+U+rVV10 (U = 1 eV on V)", "starting_structure": "a calculated one from the Alexandria database"}, "ground_state": {"method": "r²SCAN+U+rVV10", "program": "dft", "energy_above_hull_meV_per_atom": 29}, "notes_on_the_results": {"notes": ["By their coarse meshes of k-points, the list's energies can be several meV off.", "The lowest orders that were compared lie within 1 meV per magnetic atom of each other, so in this method the crystal would order only below about 10 K, if at all, unless other pairs of spins couple more strongly.", "The crystal's relaxation moved far from the starting structure.", "The magnetic order is undecided, since the lowest states are too close to rank with confidence. One of them has opposed spins and no net moment, and the values are for another.", "This is the lowest state found from 12 collinear starts. The list's distances and energies, per V, are from rougher runs with fewer k-points, on the structure relaxed from parallel spins. With the full k-points, and relaxed only where that promised a gain, the best other state of short period (spins opposed in all of the pairs at 6.26 Å and all at 6.73 Å) lies 0.2 meV per V higher. An order that turns over less often, as with two layers up and two down, or unevenly, as with one spin in four, lies closer to parallel spins, at +0.2 meV per V with the full k-points, but isn't counted as the best other state. The gap depends on the order: in r²SCAN+U+rVV10 and on the same k-points, another state, with opposed spins and no net moment, has a gap that is 0.09 eV wider. In the rougher runs, an opposed order at +0.2 meV per V has a gap in r²SCAN+U+rVV10 that is 0.15 eV wider than parallel spins'. The list leaves out further states, from +0.4 up.", "The electrons with a U may settle in several states, and this is the lowest that a search found in this cell."]}}